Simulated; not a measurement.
{"formula": "Ca3Pd2Ga9", "space_group": "Immm", "property": "electric field gradients and quadrupole couplings", "method": {"name": "r²SCAN", "program": "our DFT code", "known_error": "In our tests on 74 crystals, 83 quadrupole couplings of various elements lay typically 10% from the measured ones, and within 25% four times in five, though small ones can be far off."}, "notes": ["The gradients are for atoms at rest. Vzz is the tensor's principal value of largest size. A coupling is the size of eQVzz/h, for the isotope's tabulated quadrupole moment Q (Stone, IAEA, INDC(NDS)-0833, 2021). A site's number counts its element's sites in the structure's order.", "The gradient at Pd is what is left of large parts that cancel. In our repeats of gradients over 0.3 × 10²¹ V/m² that passed our other checks, our DFT code's and VASP's sizes differed by over a quarter at 3 of 36 sites of Pd and 12 of 55 of Pt."], "caution": "Some of these results are doubtful; see the notes after them.", "structure": {"cell": {"a": 4.255, "b": 9.679, "c": 12.514}, "sites": [["Ca", "2a", 0, 0, 0], ["Ca", "4i", 0, 0, 0.301], ["Pd", "4h", 0, 0.1866, 0.5], ["Ga", "2d", 0.5, 0, 0.5], ["Ga", "8l", 0, 0.2807, 0.1354], ["Ga", "8l", 0, 0.3654, 0.3419]], "relaxed_in": "r²SCAN", "starting_structure": "a calculated one from the Open Quantum Materials Database"}, "values": {"sites": {"Ca1": {"Vzz_1e21_V_per_m2": -0.79, "asymmetry": 0.25, "isotope": "43Ca", "quadrupole_coupling_size_MHz": 0.779, "highest_NQR_line_MHz": 0.166}, "Ca2": {"Vzz_1e21_V_per_m2": 0.81, "asymmetry": 0.95, "isotope": "43Ca", "quadrupole_coupling_size_MHz": 0.796, "highest_NQR_line_MHz": 0.154}, "Pd": {"Vzz_1e21_V_per_m2": -1.52, "asymmetry": 0.18, "isotope": "105Pd", "quadrupole_coupling_size_MHz": 24.3, "highest_NQR_line_MHz": 7.24}, "Ga1": {"Vzz_1e21_V_per_m2": -3.04, "asymmetry": 0.85, "Vzz_axis": "along a", "isotope": "69Ga", "quadrupole_coupling_size_MHz": 12.6, "highest_NQR_line_MHz": 7.01}, "Ga2": {"Vzz_1e21_V_per_m2": 5.25, "asymmetry": 0.15, "Vzz_axis": "at 76° to its shortest bond (to Ga)", "isotope": "69Ga", "quadrupole_coupling_size_MHz": 21.7, "highest_NQR_line_MHz": 10.9}, "Ga3": {"Vzz_1e21_V_per_m2": 3.03, "asymmetry": 0.19, "Vzz_axis": "at 73° to its shortest bond (to Ga)", "isotope": "69Ga", "quadrupole_coupling_size_MHz": 12.5, "highest_NQR_line_MHz": 6.29}}}, "ground_state": {"method": "r²SCAN", "program": "our DFT code", "energy_above_hull_meV_per_atom": 2, "magnetic_order": "none"}, "notes_on_the_results": {"notes": ["At Ga1, a coarser mesh of k-points changes the gradient by 8%.", "By Löwdin's projections, Ga1's p orbital along the axis of Vzz holds 0.86 electrons, and the two across it 0.70 each on average; Ga2's p orbital along the axis of Vzz holds 0.65 electrons, and the two across it 0.79 each on average; Ga3's p orbital along the axis of Vzz holds 0.72 electrons, and the two across it 0.78 each on average. These counts move charge from anions to cations, so they compare only between sites with like neighbours, and to about 0.03 electron. In our tests an imbalance of under 0.2 electron followed the gradient poorly.", "At Ca1, Ca2 and Pd, a coarser mesh of k-points may change the gradient by up to a quarter, or by 0.04 × 10²¹ V/m² where it is small.", "Where the asymmetry is near 1, Vzz's sign and axis say little."]}, "run_times": {"this_property": ["Our DFT code, r²SCAN single point with electric field gradients, 2 runs (14 atoms): 12 s (375 k-points) and 18 s (675 k-points) on 16 vCPUs (AMD EPYC).", "Our DFT code, r²SCAN single point (14 atoms, 375 k-points): 21 s on 16 vCPUs (AMD EPYC).", "Together these used 14 vCPU-minutes."]}}